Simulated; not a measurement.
{"formula": "NaSrLaH6", "space_group": "P3", "property": "effective masses", "method": {"name": "r²SCAN without spin–orbit coupling or phonons, as the bare bands' conductivity masses, averaged over each edge's carriers at 300 K", "program": "The DFT code and BoltzTraP2 26.3.1", "known_error": "In our tests against HSE06 with spin–orbit coupling, r²SCAN's mean masses were 8% off for the electrons of 12 semiconductors and 13% off for the holes of nine, which were mostly too light."}, "notes": ["A carrier's mass is the harmonic mean over directions.", "The distance to the next band is the least at one k-point, among the states within 0.1 eV of the edge.", "Coordinates of k are in the reciprocal axes of the conventional cell.", "The remaining notes are on the crystal's structure and ground state.", "The gap in r²SCAN is typically 20 to 30% too narrow, by our tests."], "caution": "Some of these results are doubtful; see the notes after them.", "structure": {"cell": {"a": 6.122, "c": 3.852}, "sites": [["Na", "1a", 0, 0, 0], ["Sr", "1b", "1/3", "2/3", 0.1914], ["La", "1c", "2/3", "1/3", 0.6748], ["H", "3d", 0.0752, 0.7002, 0.6902], ["H", "3d", 0.4103, 0.1057, 0.1724]], "relaxed_in": "r²SCAN", "starting_structure": "a calculated one, made by putting other elements into a structure from the Materials Project or the Crystallography Open Database and relaxing it with the learned potential PET-OMat"}, "values": {"electron_mass_mₑ": 1.1, "electron_masses_by_direction_mₑ": {"in the ab plane": 1.3, "along c": 0.76}, "electron_density_of_states_mass_mₑ": 1.8, "effective_density_of_conduction_states_at_300_K_per_cm3": 6.1e+19, "conduction_bottom_at": "near k = (0.33, 0.33, 0.3)", "distance_to_the_next_conduction_band_eV": 0.52, "hole_mass_mₑ": 2.5, "hole_masses_by_direction_mₑ": {"in the ab plane": 14, "along c": 0.95}, "hole_density_of_states_mass_mₑ": 6.1, "effective_density_of_valence_states_at_300_K_per_cm3": 3.8e+20, "valence_top_at": "near k = (0.32, 0.33, 0.01)", "distance_to_the_next_valence_band_eV": 0.0}, "ground_state": {"method": "r²SCAN", "program": "dft", "energy_above_hull_meV_per_atom": 10, "magnetic_order": "none"}, "notes_on_the_results": {"notes": ["With spin–orbit coupling the valence top is at Γ, so the holes' masses may differ from these."]}, "run_times": {"this_property": ["r²SCAN single point with band energies, 2 runs (9 atoms, 72 k-points): 6 s (bands at 2 k-points) and 8 s (bands at 94 k-points) on 4 vCPUs (AMD EPYC).", "r²SCAN single point with band energies, 4 runs (9 atoms, 72 k-points): from 5 s (bands at 254 k-points) to 7 s (bands at 320 k-points) on 16 vCPUs (AMD EPYC), summing to 25 s.", "BoltzTraP2, band interpolation and Boltzmann transport (9 atoms, 4 bands, 584 irreducible k-points): 9 s on 4 vCPUs (Intel Xeon).", "Together these used 8.2 vCPU-minutes."]}}